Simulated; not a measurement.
{"title": "A matched pair for the selective deposition of HfO₂: HfCl₄, with PhCOOH as the inhibitor, on W(110) and on SiO₂", "precursor": "HfCl₄ [hafnium tetrachloride]", "inhibitor": "PhCOOH [benzoic acid]", "series": ["Selective deposition: HfCl₄ [hafnium tetrachloride], after each inhibitor, on two surfaces. The first is bare W(110), and the second is amorphous SiO₂ with 4.1 OH per nm²"], "method": "Plane-wave PAW DFT, on periodic slabs. Learned potentials quenched any glass and proposed the poses and paths, and r²SCAN+rVV10 refined the lowest, so it gives the structures, bond lengths and charges. The other functionals' energies are single points on those structures, with hybrids only where the slab has a gap. A lower pose or path may exist, and only a few sorts of first reaction were searched. On a layer those were up to three sorts at what is left of the surface, and one attack on the inhibitor.", "known_errors": "Such calculations failed our test of whether they predict a measured selectivity. A kinetic rule, which we fixed beforehand, turned their energies into a call of growth on one surface, on the other, or with no selectivity. It was right for 22 of 50 published cases (44%), where always saying “no selectivity” is right for 25. Of the 25 selective cases it got 6 and had 3 backwards, and it called 9 of the other 25 selective. Where all the functionals agreed it was right for 19 of 38. On 24 further cases it got 11, as does that same guess. This tests the slabs, the energies and that rule together, and says nothing of any one energy's accuracy. The simpler comparisons of rates that are given here weren't tested themselves, and neither they nor the methods' agreement should be read as a forecast of whether or where a film grows. Each surface is one small, ideal patch, which is taken to stay as it is. A rate is that of the most reactive site that was found, however scarce, so a face with few such sites can seem as reactive as one with many. Steps, grain boundaries, dirt, later reactions, the precursor's decomposition in the gas and the growth of nuclei are left out, so a ratio of first steps' rates isn't a film's selectivity. This method's transition states missed our check against measurements: r²SCAN+rVV10 put 18 of 19, mostly of small molecules on silicon and metals, lower against the gas than experiments do, and was off by 0.38 eV on average (76% of their mean size, or 3.7 decades in a rate at 250 °C), and rev-vdW-DF2 by 0.30 eV (59%). A second check judged r²SCAN+rVV10's mean errors by pass marks that we fixed beforehand. Its measurements are mostly of small molecules, and its desorptions mostly of weakly bound ones, near 200 K. The 55 free-energy barriers to desorption from metals were 22% off, mostly too high, which passes, but is no better than guessing one value for all (rev-vdW-DF2 was 30% off, mostly too low, and misses). Without Au and Ag r²SCAN+rVV10's error is 32%, which would miss. The 31 on bare oxides and graphite were 18% off, which passes (rev-vdW-DF2 was 29% off, and misses). The 20 prefactors of desorption were 1.5 decades off, mostly too high, which only just passes, but is no better than guessing one value for all. The 16 free-energy barriers to a first reaction on metals were 26% off, mostly too low, which misses (rev-vdW-DF2 was 26% off, mostly too low, and misses). The 14 free-energy barriers to a layer's decomposition on metals were 51% off, mostly too high, which misses, and is no better than guessing one value for all (rev-vdW-DF2 was 50% off, and misses). The worst was four times too high, in a perfect layer that left its fragments no free site, and 3 more layers gave no value. The 10 chances that a precursor reacts at a collision were 4.2 decades off, too high in 8, which misses, and is no better than guessing one value for all (rev-vdW-DF2 was 4.0 decades off, too high in 8, and misses). About half of those references are our estimates from the dose that saturates a face, whereas the calculation is for its best site. The 12 chances that H₂ or CH₄ reacts at a collision with a metal were 1.6 decades off, too high in 12, which passes (rev-vdW-DF2 was 1.0 decades off, too high in 10, and passes). The 43 full layers' densities were 27% off, which misses. On metals the outcome was right for 42 of 43 molecules that react on heating, and 18 of 27 that leave whole, which misses. Another 5 of its slowest cases hadn't ended. No rate was checked for a precursor of Mo, Ru or Hf, on a native oxide, or for any precursor on a layer. The SiO₂ slab isn't in its lowest form. The values here count from the slab as it was prepared, unless they say otherwise.", "definitions": "Energies are electronic ones, in eV, with no zero-point term. A binding energy, a top and a reaction energy count from the surface and the molecule apart, and are negative where they lie lower. A reaction's top is its highest saddle, or what stands in for one, and its products may lie higher still. Its barrier is that top above the whole molecule's bound state, as it's given. No barrier was searched between that state and the gas or a path's start, so the desorption barrier is taken as the binding's size. A reaction's values are those of the site where its path was followed, and its product may lie lower at another. A table of the fastest reaction's rates takes each method's own fastest at each temperature. But on a layer each reaction's way in from the gas was followed too, and gives the top where it's the harder step. A layer's loss counts from the intact layer, with any co-reactant apart. It's that of one of the better-held molecules, so a weaker one may go sooner, and the last ones later. A method that has no value for it is given r²SCAN+rVV10's in the fates. Those and the uptakes are a freshly dosed layer's, before any co-reactant. A star marks what is bound to the surface, and ·H a molecule or ligand that has taken up a hydrogen.", "rates": {"about": "Rates are by transition-state theory, from each named method's energies on r²SCAN+rVV10's structures, with a value for each temperature. The spread is the range of the methods' logarithms. rev-vdW-DF2 and optB88-vdW are close kin, so their agreement shows little. Gases are ideal, with their translation, rigid rotation, symmetry number and spin. Calculated vibrations are r²SCAN+rVV10's harmonic ones, of the whole molecule and of the surface's light atoms that it engages. A small imaginary one counts as real, and any under 50 cm⁻¹ is raised to that. Vibrations from the clean face are r²SCAN+rVV10's harmonic ones for the same sort of state without the inhibitor, so they leave out any entropy that crowding takes. Estimated vibrations come from a rule of ours, which turns a gas's rigid motions into soft vibrations and is fitted to calculated ones, so their prefactors are only typical ones. On 919 calculated states, most of them outside that fit, it misses the free energy's thermal part by 12% on average (about 13-fold in a rate at 280 °C), and by far more with bulky ligands, so it's shifted to match a like calculated state where there is one. Every site is taken to cover 0.2 nm², to match the calculated one, to ignore its neighbours and to trap each molecule that strikes it while it's empty. Desorption follows from that by detailed balance. “At once” marks a constant over kT/h, about 10¹³ s⁻¹, where this theory fails and no spread is given. A reaction's rate is how fast an unreacted site is converted for good, if that were its only reaction. A product can fall back until its by-product leaves, or until a further step uses it up, which is assumed to take a second. Only the time that a site spends unreacted is counted, so a rate can exceed that step's. A reaction with no barrier, whose product lies below the bound molecule, is taken straight from the gas, with no wait as that molecule, so its rate is an upper limit. A layer's group that leaves as a molecule counts as lost only once it's in the gas. An H atom that splits off an arriving molecule on a metal is assumed not to return. The rate includes the wait for a molecule, so it can't exceed the collisions, and methods that all reach that limit may still differ on the barrier. Tunnelling, other conformers and a weakly bound molecule's free gliding are left out, so the spread isn't the whole error. These are single steps on an ideal face, and not rates of growth.", "celsius": [150, 250, 350], "pressures_Pa": {"precursor": 10, "inhibitor": 100}}, "surfaces": {"W(110)": {"is": "bare W(110)", "work_function_eV": {"r²SCAN+rVV10": 4.99}}, "SiO₂": {"is": "amorphous SiO₂ with 4.1 OH per nm²", "note": "This is one patch of 1.5 nm² of one glass, whose sites differ from each other and from other patches'. It has strained small rings, and hollows about 5 Å deep.", "slab's_band_edges_from_the_vacuum_eV": {"r²SCAN+rVV10": {"highest_filled": -8.15, "lowest_empty": -1.93}, "HSE06-D3(BJ)": {"highest_filled": -9.09, "lowest_empty": -1.75}}}}, "precursor_on_the_clean_surfaces": {"W(110)": {"cell": "1.13 nm², 64 atoms before the gas, 3×3 k-points and 510 eV", "whole_molecule": {"held_by": "4 bonds between its Hf and the face's W and 3 bonds between its Cl and the face's W", "shortest_distances_Å": {"its Hf to the face's W": 2.76, "its Cl to the face's W": 2.51}, "its_most_stretched_bond": "Hf–Cl, by 10%", "bader_charge_of_the_bound_molecule_e": -0.65, "binding_energy_eV": {"r²SCAN+rVV10": -3.09, "rev-vdW-DF2": -2.74, "optB88-vdW": -2.7, "spread": "0.39 eV (13%)"}, "vibrations": "calculated", "desorption": {"log10_prefactor_per_second_at_250_C": 17.4, "log10_rate_constant_per_second": {"r²SCAN+rVV10": [-18.1, -11.3, -6.7], "rev-vdW-DF2": [-14.0, -8.0, -3.9], "optB88-vdW": [-13.5, -7.6, -3.6], "spread": [4.6, 3.7, 3.1]}}}, "fastest_reaction_by_r²SCAN+rVV10_at_250_C": {"equation": "HfCl₄ → HfCl₃* + Cl*", "doubts": ["Some of these results are doubtful; see the notes after them."], "sort": "scission of its Hf–Cl bond", "lengths_at_its_top_Å": {"Hf–Cl, parting": 3.27}, "bader_charge_of_the_gas's_atoms_at_its_end_e": -1.16, "barrier_eV": {"r²SCAN+rVV10": 0.07, "rev-vdW-DF2": 0.12, "optB88-vdW": 0.26, "spread": "0.19 eV"}, "top_eV": {"r²SCAN+rVV10": -3.02, "rev-vdW-DF2": -2.62, "optB88-vdW": -2.44, "spread": "0.58 eV (19%)"}, "reaction_energy_eV": {"rev-vdW-DF2": -2.66, "optB88-vdW": -2.48}, "vibrations": "calculated", "log10_prefactor_per_second_at_250_C": 12.2, "notes_on_the_results": {"doubts": ["By r²SCAN+rVV10 at 250 °C its product mostly falls back, so its rate rests on the assumed further step, and would be higher if that is quicker, as when its parts move apart on the metal or one of them desorbs."]}}, "log10_rate_of_the_fastest_reaction_per_site_per_second": {"r²SCAN+rVV10": [-0.8, -0.7, -0.6], "rev-vdW-DF2": [-1.3, -1.1, -1.0], "optB88-vdW": [-3.1, -2.6, -2.2], "spread": [2.3, 1.9, 1.6]}}, "SiO₂": {"cell": "1.45 nm², 101 atoms before the gas, 1×1 k-points and 540 eV", "whole_molecule": {"held_by": "2 bonds between its Hf and the face's O and 2 hydrogen bonds between its Cl and the face's H", "shortest_distances_Å": {"its Hf to the face's O": 2.32, "its Cl to the face's H": 2.36}, "its_most_stretched_bond": "Hf–Cl, by 6%", "bader_charge_of_the_bound_molecule_e": -0.04, "binding_energy_eV": {"r²SCAN+rVV10": -1.32, "rev-vdW-DF2": -1.03, "optB88-vdW": -1.28, "HSE06-D3(BJ)": -1.36, "ωB97M-V": -1.44, "spread": "0.41 eV (31%)"}, "vibrations": "calculated", "desorption": {"log10_prefactor_per_second_at_250_C": 17.4, "log10_rate_constant_per_second": {"r²SCAN+rVV10": [3.0, 5.7, 7.6], "rev-vdW-DF2": [6.4, 8.5, 9.9], "optB88-vdW": [3.5, 6.2, 8.0], "HSE06-D3(BJ)": [2.5, 5.4, 7.3], "ωB97M-V": [1.6, 4.6, 6.7], "spread": [4.8, 3.9, 3.2]}}}, "fastest_reaction_by_r²SCAN+rVV10_at_250_C": {"equation": "O–H* + HfCl₄ → O–HfCl₃* + HCl", "sort": "exchange of its Cl with the face's O–H", "lengths_at_its_top_Å": {"O–H, parting": 1.39, "H–Cl, forming": 1.43, "Hf–O, forming": 2.1}, "barrier_eV": {"r²SCAN+rVV10": 0.59, "rev-vdW-DF2": 0.57, "optB88-vdW": 0.59, "HSE06-D3(BJ)": 0.63, "ωB97M-V": 0.72, "spread": "0.15 eV (25%)"}, "top_eV": {"r²SCAN+rVV10": -0.73, "rev-vdW-DF2": -0.47, "optB88-vdW": -0.69, "HSE06-D3(BJ)": -0.73, "ωB97M-V": -0.72, "spread": "0.26 eV (36%)"}, "reaction_energy_with_the_by_product_in_the_gas_eV": {"r²SCAN+rVV10": -0.56, "rev-vdW-DF2": -0.43, "optB88-vdW": -0.59, "HSE06-D3(BJ)": -0.66, "ωB97M-V": -0.67, "spread": "0.24 eV (43%)"}, "desorption_barrier_of_the_by_product_eV": {"r²SCAN+rVV10": 0.5, "rev-vdW-DF2": 0.4, "optB88-vdW": 0.49, "HSE06-D3(BJ)": 0.43, "ωB97M-V": 0.49, "spread": "0.10 eV (20%)"}, "vibrations": "calculated", "log10_prefactor_per_second_at_250_C": 12.5}, "log10_rate_of_the_fastest_reaction_per_site_per_second": {"r²SCAN+rVV10": [4.2, 4.1, 4.0], "rev-vdW-DF2": [4.1, 3.7, 3.1], "optB88-vdW": [4.2, 4.1, 4.0], "HSE06-D3(BJ)": [4.2, 4.1, 4.0], "ωB97M-V": [4.1, 4.1, 4.0], "spread": [0.1, 0.4, 0.9]}}}, "inhibitor_on_the_clean_surfaces": {"W(110)": {"cell": "1.13 nm², 64 atoms before the gas, 3×3 k-points and 540 eV", "whole_molecule": {"held_by": "2 bonds between its O and the face's W and 12 bonds between its C and the face's W", "shortest_distances_Å": {"its O to the face's W": 2.05, "its C to the face's W": 2.19}, "its_most_stretched_bond": "O–C, by 10%", "bader_charge_of_the_bound_molecule_e": -1.86, "binding_energy_eV": {"r²SCAN+rVV10": -4.4, "rev-vdW-DF2": -3.76, "optB88-vdW": -3.42, "spread": "0.98 eV (22%)"}, "vibrations": "calculated", "desorption": {"log10_prefactor_per_second_at_250_C": 20.3, "log10_rate_constant_per_second": {"r²SCAN+rVV10": [-33.0, -22.8, -15.9], "rev-vdW-DF2": [-25.4, -16.7, -10.8], "optB88-vdW": [-21.3, -13.3, -8.0], "spread": [11.7, 9.5, 7.9]}}}, "fastest_reaction_by_r²SCAN+rVV10_at_250_C": {"equation": "PhCOOH → C₇H₅O₂* + H*, by O–H scission", "doubts": ["Some of these results are doubtful; see the notes after them."], "sort": "scission of its O–H bond", "lengths_at_its_top_Å": {"O–H, parting": 1.25}, "bader_charge_of_the_gas's_atoms_at_its_end_e": -2.74, "barrier_eV": {"r²SCAN+rVV10": 0.43, "rev-vdW-DF2": 0.38, "optB88-vdW": 0.42, "spread": "0.05 eV (12%)"}, "top_eV": {"r²SCAN+rVV10": -3.97, "rev-vdW-DF2": -3.38, "optB88-vdW": -3.0, "spread": "0.97 eV (24%)"}, "vibrations": "calculated", "log10_prefactor_per_second_at_250_C": 13.1, "notes_on_the_results": {"doubts": ["Its reaction energy is that of a lower form of the product, to which no way was calculated."]}}, "log10_rate_of_the_fastest_reaction_per_site_per_second": {"r²SCAN+rVV10": [5.4, 5.3, 5.3], "rev-vdW-DF2": [5.4, 5.3, 5.3], "optB88-vdW": [5.4, 5.3, 5.3], "spread": [0.0, 0.0, 0.0]}, "other_reactions": [{"equation": "PhCOOH → C₇H₅O₂* + H*, by C–H scission"}]}, "SiO₂": {"cell": "1.45 nm², 101 atoms before the gas, 1×1 k-points and 540 eV", "whole_molecule": {"held_by": "2 hydrogen bonds between its O and the face's H and 1 hydrogen bond between its H and the face's O", "shortest_distances_Å": {"its O to the face's H": 1.66, "its H to the face's O": 1.86}, "bader_charge_of_the_bound_molecule_e": 0.05, "binding_energy_eV": {"r²SCAN+rVV10": -1.45, "rev-vdW-DF2": -1.35, "optB88-vdW": -1.63, "HSE06-D3(BJ)": -1.53, "ωB97M-V": -1.42, "spread": "0.28 eV (19%)"}, "vibrations": "calculated", "desorption": {"log10_prefactor_per_second_at_250_C": 19.2, "log10_rate_constant_per_second": {"r²SCAN+rVV10": [3.1, 6.2, 8.2], "rev-vdW-DF2": [4.2, 7.1, 9.0], "optB88-vdW": [1.0, 4.5, 6.8], "HSE06-D3(BJ)": [2.1, 5.4, 7.6], "ωB97M-V": [3.5, 6.5, 8.5], "spread": [3.2, 2.6, 2.2]}}}, "fastest_reaction_by_r²SCAN+rVV10_at_250_C": {"equation": "OH* + PhCOOH → C₇H₅O₂* + H₂O", "doubts": ["Some of these results are doubtful; see the notes after them."], "sort": "condensation of its O–H with the face's O–H group", "lengths_at_its_top_Å": {"O–H, parting": 1.06, "Si–O, parting": 1.74, "H–O, forming": 1.41, "Si–O, forming": 1.86}, "barrier_eV": {"r²SCAN+rVV10": 1.14, "rev-vdW-DF2": 1.13, "optB88-vdW": 1.2, "HSE06-D3(BJ)": 1.2, "ωB97M-V": 1.17, "spread": "0.07 eV (6%)"}, "top_eV": {"r²SCAN+rVV10": -0.32, "rev-vdW-DF2": -0.22, "optB88-vdW": -0.43, "HSE06-D3(BJ)": -0.33, "ωB97M-V": -0.25, "spread": "0.21 eV (66%)"}, "reaction_energy_with_the_by_product_in_the_gas_eV": {"r²SCAN+rVV10": -0.18, "rev-vdW-DF2": -0.12, "optB88-vdW": -0.35, "HSE06-D3(BJ)": -0.27, "ωB97M-V": -0.26, "spread": "0.23 eV (128%)"}, "the_same_with_the_product_settled_to_a_lower_form_which_the_rates_do_not_use_eV": {"r²SCAN+rVV10": -0.4, "rev-vdW-DF2": -0.37, "optB88-vdW": -0.54, "HSE06-D3(BJ)": -0.49, "ωB97M-V": -0.41, "spread": "0.17 eV (43%)"}, "desorption_barrier_of_the_by_product_eV": {"r²SCAN+rVV10": 0.69, "rev-vdW-DF2": 0.64, "optB88-vdW": 0.68, "HSE06-D3(BJ)": 0.66, "ωB97M-V": 0.63, "spread": "0.06 eV (9%)"}, "vibrations": "calculated and estimated", "log10_prefactor_per_second_at_250_C": 14.5, "notes_on_the_results": {"doubts": ["Its top has no imaginary vibration among the atoms that were moved, so it's very flat, or needs more of the face to move."]}}, "log10_rate_of_the_fastest_reaction_per_site_per_second": {"r²SCAN+rVV10": [0.2, 2.0, 1.8], "rev-vdW-DF2": [0.2, 1.2, 1.1], "optB88-vdW": [-0.6, 2.2, 2.7], "HSE06-D3(BJ)": [-0.6, 2.0, 2.0], "ωB97M-V": [-0.2, 1.4, 1.3], "spread": [0.8, 1.0, 1.6]}, "other_reactions": [{"equation": "PhCOOH → C₇H₅O₂* + H*, by O–H scission, opening one of the face's Si–O bonds", "notes_on_the_results": {"doubts": ["At 250 °C its product mostly falls back."]}}]}}, "inhibitor_layers": {"W(110)": {"form": "a layer of C₇H₅O₂ from PhCOOH, held by O–W and C–W bonds (PhCOOH → C₇H₅O₂* + ½ H₂)", "molecules_in_the_cell": 3, "molecules_per_nm2": 2.0, "height_Å": 2.9, "bonds_to_the_face": {"O–W": {"for_each_molecule": 2.0, "mean_Å": 2.04}, "C–W": {"for_each_molecule": 11.7, "mean_Å": 2.44}}, "share_of_the_face_hidden_from_above": 0.88, "widest_opening_from_above_Å": 1.3, "widest_opening_with_one_missing_Å": 6.6, "energy_of_adding_the_first_eV": {"r²SCAN+rVV10": -4.4, "rev-vdW-DF2": -3.9, "optB88-vdW": -3.66, "spread": "0.74 eV (17%)"}}, "SiO₂": {"form": "a layer of C₇H₅O₂ from PhCOOH, held by O–Si bonds, in place of some of the face's OH (PhCOOH + OH* → C₇H₅O₂* + H₂O)", "molecules_in_the_cell": 5, "molecules_per_nm2": 3.4, "height_Å": 4.6, "bonds_to_the_face": {"O–Si": {"for_each_molecule": 1.0, "mean_Å": 1.65}}, "hydrogen_bonds": {"the face's O–H to its O": {"for_each_molecule": 0.2, "mean_Å": 1.76}}, "share_of_the_face_hidden_from_above": 0.89, "widest_opening_from_above_Å": 1.7, "widest_opening_with_one_missing_Å": 3.8, "face's_protons_left_in_the_cell": {"O–H": 1}, "energy_of_adding_the_first_eV": {"r²SCAN+rVV10": -0.4, "rev-vdW-DF2": -0.36, "optB88-vdW": -0.54, "HSE06-D3(BJ)": -0.49, "ωB97M-V": -0.41, "spread": "0.18 eV (45%)"}, "loss_by_heat": {"equation": "C₇H₅O₂* + H* → PhCOOH", "doubts": ["Some of these results are doubtful; see the notes after them."], "note": "In r²SCAN+rVV10 its top is crossed far faster than this, and the rate is set by the escape of what leaves.", "reaction_energy_with_the_by_product_in_the_gas_eV": {"r²SCAN+rVV10": 1.82, "rev-vdW-DF2": 1.52, "optB88-vdW": 1.83, "HSE06-D3(BJ)": 1.83, "ωB97M-V": 1.82, "spread": "0.31 eV (17%)"}, "vibrations": "calculated and estimated", "notes_on_the_results": {"doubts": ["Its top has no imaginary vibration among the atoms that were moved, so it's very flat, or needs more of the face to move.", "The step C₇H₅O₂* + H* → PhCOOH uses up a cell's 1 remaining acidic H, so by itself it can take at most 1 of its 5 molecules, and only thins the layer.", "The layer is crowded, in that its weakest molecule gains up to 0.5 eV less than a lone one in r²SCAN+rVV10. Any one molecule's loss can relieve that, so a fast loss may only thin the layer."]}}}}, "precursor_on_a_full_layer": {"W(110)": {"cell": "1.48 nm², with 126 atoms in the slab and its layer, 2×2 k-points and a cutoff of 540 eV", "doubts": ["Some of these results are doubtful; see the notes after them."], "whole_molecule": {"held_by": "bonding of its Hf to an inhibitor's O and bonding of its Cl to the face's W", "shortest_distances_Å": {"its Cl to the face's W": 2.59, "its Hf to an inhibitor's O": 2.07}, "height_of_its_Hf_above_the_undisturbed_layer's_highest_heavy_atom_Å": 2.3, "bader_charge_of_the_bound_molecule_e": -0.08, "binding_energy_eV": {"r²SCAN+rVV10": -0.83, "rev-vdW-DF2": -0.68, "optB88-vdW": -0.92, "spread": "0.24 eV (29%)"}, "vibrations": "estimated", "desorption": {"log10_prefactor_per_second_at_250_C": 18.3, "log10_rate_constant_per_second": {"r²SCAN+rVV10": [9.1, 10.9, 12.1], "rev-vdW-DF2": [10.9, 12.3, "at once"], "optB88-vdW": [8.1, 10.1, 11.4], "spread": [2.8, 2.2, null]}}}, "fastest_reaction_by_r²SCAN+rVV10_at_250_C": {"equation": "HfCl₄ → HfCl₃* + Cl*", "doubts": ["Some of these results are doubtful; see the notes after them."], "sort": "scission of its Hf–Cl bond", "reaction_energy_eV": {"r²SCAN+rVV10": -0.84, "rev-vdW-DF2": -0.66, "optB88-vdW": -0.86, "spread": "0.20 eV (24%)"}, "vibrations": "from the clean face and estimated", "notes_on_the_results": {"doubts": ["A constrained structure stands in for its transition state, so its rate is rough. By r²SCAN+rVV10 at 250 °C its product mostly falls back, so its rate rests on the assumed further step, and would be higher if that is quicker.", "No top was located before its product, and none is given. A constrained structure beyond that product stands in for one in its rates, which would be about the same without it.", "The search moved inhibitors by up to 3.2 Å across the face, and the energies include that. No barrier to those moves was calculated, so the layer may block more than this shows."]}}, "log10_rate_of_the_fastest_reaction_per_site_per_second": {"r²SCAN+rVV10": [-4.9, -6.6, -7.8], "rev-vdW-DF2": [-7.1, -8.4, -9.3], "optB88-vdW": [-4.7, -6.4, -7.6], "spread": [2.4, 2.0, 1.7]}, "notes_on_the_results": {"doubts": ["The search moved inhibitors by up to 2.8 Å across the face, and the energies include that. No barrier to those moves was calculated, so the layer may block more than this shows."]}}, "SiO₂": {"note": "These take the layer as given, though r²SCAN+rVV10 doesn't show it to stay at 250 or 350 °C.", "cell": "1.45 nm², with 161 atoms in the slab and its layer, 1×1 k-points and a cutoff of 540 eV", "whole_molecule": {"held_by": "bonding of its Hf to an inhibitor's O", "shortest_distances_Å": {"its Hf to an inhibitor's O": 2.19}, "height_of_its_Hf_above_the_undisturbed_layer's_highest_heavy_atom_Å": -1.5, "bader_charge_of_the_bound_molecule_e": -0.06, "binding_energy_eV": {"r²SCAN+rVV10": -1.02, "rev-vdW-DF2": -0.77, "optB88-vdW": -1.05, "HSE06-D3(BJ)": -1.06, "ωB97M-V": -1.12, "spread": "0.35 eV (34%)"}, "vibrations": "estimated", "desorption": {"log10_prefactor_per_second_at_250_C": 18.0, "log10_rate_constant_per_second": {"r²SCAN+rVV10": [5.8, 8.1, 9.7], "rev-vdW-DF2": [8.7, 10.5, 11.7], "optB88-vdW": [5.4, 7.8, 9.5], "HSE06-D3(BJ)": [5.3, 7.8, 9.4], "ωB97M-V": [4.5, 7.1, 8.8], "spread": [4.2, 3.4, 2.9]}}}, "fastest_reaction_by_r²SCAN+rVV10_at_250_C": {"equation": "[C₇H₅O₂]* + HfCl₄ → Cl* + [C₇H₅O₂]HfCl₃, where the inhibitor's group is in square brackets", "doubts": ["Some of these results are doubtful; see the notes after them."], "sort": "an attack at the O that anchors the inhibitor, with a ligand going to the face's Si", "lengths_at_its_top_Å": {"Hf–Cl, parting": 2.56, "O–Si, parting": 1.87, "Hf–O, forming": 3.65, "Cl–Si, forming": 2.44}, "barrier_eV": {"r²SCAN+rVV10": 1.3, "rev-vdW-DF2": 1.19, "optB88-vdW": 1.16, "HSE06-D3(BJ)": 1.28, "ωB97M-V": 1.31, "spread": "0.15 eV (12%)"}, "top_eV": {"r²SCAN+rVV10": 0.29, "rev-vdW-DF2": 0.42, "optB88-vdW": 0.11, "HSE06-D3(BJ)": 0.22, "ωB97M-V": 0.19, "spread": "0.31 eV (107%)"}, "reaction_energy_with_the_by_product_in_the_gas_eV": {"r²SCAN+rVV10": 0.3, "rev-vdW-DF2": 0.28, "optB88-vdW": 0.56, "HSE06-D3(BJ)": 0.37, "ωB97M-V": 0.42, "spread": "0.28 eV (93%)"}, "desorption_barrier_of_the_by_product_eV": {"r²SCAN+rVV10": 0.72, "rev-vdW-DF2": 0.57, "optB88-vdW": 1.12, "HSE06-D3(BJ)": 0.88, "ωB97M-V": 0.94, "spread": "0.55 eV (76%)"}, "vibrations": "estimated", "log10_prefactor_per_second_at_250_C": 13.1, "notes_on_the_results": {"doubts": ["Its saddle is so flat that the precursor's and the reacting atoms' vibrations show no unstable mode, so it may be only a shoulder."]}}, "log10_rate_of_the_fastest_reaction_per_site_per_second": {"r²SCAN+rVV10": [-4.6, -3.9, -3.4], "rev-vdW-DF2": [-6.2, -5.2, -4.5], "optB88-vdW": [-2.5, -2.2, -2.0], "HSE06-D3(BJ)": [-3.8, -3.3, -2.9], "ωB97M-V": [-3.6, -2.9, -2.6], "spread": [3.7, 3.0, 2.5]}, "other_reactions": [{"equation": "O–H* + HfCl₄ → O–HfCl₃* + HCl", "r²SCAN+rVV10": {"reaction_energy_with_the_by_product_in_the_gas_eV": 0.51}}]}}, "precursor_on_a_layer_with_one_molecule_missing": {"W(110)": {"cell": "1.48 nm², with 112 atoms in the slab and its layer, 2×2 k-points and a cutoff of 540 eV", "not_searched": ["No further reaction was searched, since in the learned potential the precursor reacts freely with the face itself."], "whole_molecule": {"held_by": "bonding of its Hf to the face's W and bonding of its Cl to the face's W", "shortest_distances_Å": {"its Cl to the face's W": 2.56, "its Hf to the face's W": 2.54}, "height_of_its_Hf_above_the_undisturbed_layer's_highest_heavy_atom_Å": 0.1, "bader_charge_of_the_bound_molecule_e": -0.84, "binding_energy_eV": {"r²SCAN+rVV10": -3.54, "rev-vdW-DF2": -3.14, "optB88-vdW": -3.18, "spread": "0.40 eV (11%)"}, "vibrations": "estimated", "desorption": {"log10_prefactor_per_second_at_250_C": 18.3, "log10_rate_constant_per_second": {"r²SCAN+rVV10": [-23.1, -15.2, -9.8], "rev-vdW-DF2": [-18.4, -11.4, -6.6], "optB88-vdW": [-18.8, -11.7, -6.9], "spread": [4.7, 3.8, 3.2]}}}, "fastest_reaction_by_r²SCAN+rVV10_at_250_C": {"equation": "HfCl₄ → its products* (Hf–Cl parted)", "doubts": ["Some of these results are doubtful; see the notes after them."], "sort": "the reaction of a pose as DFT relaxed it", "reaction_energy_eV": {"r²SCAN+rVV10": -3.67, "rev-vdW-DF2": -3.23, "optB88-vdW": -3.17, "spread": "0.50 eV (14%)"}, "vibrations": "estimated", "notes_on_the_results": {"doubts": ["No barrier was found on the path to its product, so its rate is an upper limit.", "That nothing hinders its way from the gas is the learned potential's finding alone."]}}, "log10_rate_of_the_fastest_reaction_per_site_per_second": {"r²SCAN+rVV10": [4.2, 4.1, 4.1], "rev-vdW-DF2": [4.2, 4.1, 4.1], "optB88-vdW": [4.2, 4.1, 4.1], "spread": [0.0, 0.0, 0.0]}, "other_reactions": [{"equation": "HfCl₄ → HfCl₃* + Cl*", "r²SCAN+rVV10": {"reaction_energy_eV": -3.14}, "notes_on_the_results": {"doubts": ["At 250 °C its product mostly falls back."]}}]}, "SiO₂": {"note": "These take the layer as given, though r²SCAN+rVV10 doesn't show it to stay at 250 or 350 °C.", "cell": "1.45 nm², with 149 atoms in the slab and its layer, 1×1 k-points and a cutoff of 540 eV", "whole_molecule": {"held_by": "bonding of its Hf to an inhibitor's O", "shortest_distances_Å": {"its Hf to an inhibitor's O": 2.2}, "height_of_its_Hf_above_the_undisturbed_layer's_highest_heavy_atom_Å": -1.4, "bader_charge_of_the_bound_molecule_e": -0.1, "binding_energy_eV": {"r²SCAN+rVV10": -1.61, "rev-vdW-DF2": -1.36, "optB88-vdW": -1.6, "HSE06-D3(BJ)": -1.62, "ωB97M-V": -1.69, "spread": "0.33 eV (20%)"}, "vibrations": "estimated", "desorption": {"log10_prefactor_per_second_at_250_C": 18.3, "log10_rate_constant_per_second": {"r²SCAN+rVV10": [-0.5, 3.1, 5.5], "rev-vdW-DF2": [2.4, 5.5, 7.5], "optB88-vdW": [-0.4, 3.2, 5.6], "HSE06-D3(BJ)": [-0.7, 3.0, 5.4], "ωB97M-V": [-1.5, 2.3, 4.8], "spread": [3.9, 3.2, 2.7]}}}, "fastest_reaction_by_r²SCAN+rVV10_at_250_C": {"equation": "O–H* + HfCl₄ → O–HfCl₃* + HCl", "sort": "exchange of its Cl with the face's O–H", "lengths_at_its_top_Å": {"O–H, parting": 1.63, "H–Cl, forming": 1.33, "Hf–O, forming": 2.03}, "barrier_eV": {"r²SCAN+rVV10": 1.11, "rev-vdW-DF2": 1.14, "optB88-vdW": 1.09, "HSE06-D3(BJ)": 1.15, "ωB97M-V": 1.09, "spread": "0.06 eV (5%)"}, "top_eV": {"r²SCAN+rVV10": -0.5, "rev-vdW-DF2": -0.22, "optB88-vdW": -0.51, "HSE06-D3(BJ)": -0.47, "ωB97M-V": -0.6, "spread": "0.38 eV (76%)"}, "reaction_energy_with_the_by_product_in_the_gas_eV": {"r²SCAN+rVV10": -0.67, "rev-vdW-DF2": -0.5, "optB88-vdW": -0.71, "HSE06-D3(BJ)": -0.73, "ωB97M-V": -0.78, "spread": "0.28 eV (42%)"}, "desorption_barrier_of_the_by_product_eV": "The products lie under 0.1 eV higher apart than where the path ended, which may be a strained state.", "vibrations": "calculated and from the clean face and estimated", "log10_prefactor_per_second_at_250_C": 13.1}, "log10_rate_of_the_fastest_reaction_per_site_per_second": {"r²SCAN+rVV10": [0.0, 2.4, 2.7], "rev-vdW-DF2": [0.8, 1.7, 1.3], "optB88-vdW": [0.3, 2.6, 2.8], "HSE06-D3(BJ)": [-0.5, 2.0, 2.8], "ωB97M-V": [0.2, 2.7, 3.4], "spread": [1.3, 1.0, 2.1]}}}, "comparison": {"about": "These are calculated steps on ideal slabs, and no forecast of whether or where a film grows, even where the methods agree. A rule that we built on such steps called 22 of 50 published cases of selective deposition rightly (44%), where always saying “no selectivity” gets 25. What follows comes from the same states as the rates above. The precursor's uptake is how often an empty site gains it for at least a second. Where the bound molecule stays that long, every collision is assumed to count, less any that a calculated saddle before that state turns back. Otherwise it's the collisions times the chance of its likeliest reaction that leaves its central atom there. It has a range where a product can fall back or carry that atom off, or where the whole molecule, if it ignored its neighbours, would fill most sites but leaves within a second, as the further step that uses that state up takes a second or no time. Where r²SCAN+rVV10 has a by-product leave within that second, its calculated exit is the further step, and gives no range. By our own criterion the inhibitor stays where a lone molecule takes the layer's form within 100 s at 100 Pa, and then can't return to the gas within a second. A form that loses an H to a metal, or an acidic one to a bare metallic nitride's N or a metal's adsorbed O (whose hop to the metal is assumed), stays instead unless it's over 0.2 eV uphill in free energy, with that H adsorbed or gone as H₂ at 0.1 Pa, and always where we lack the H's energy. The layer is then taken to be complete, unless heat removes one of its molecules, or takes one over the top of a scission on a metal (other than a β hydrogen's), within a second, which may only thin it, and the precursor then has no rate. Nor has it where a form that wouldn't last crosses such a top, or loses one of two fragments other than H, sooner than it returns to the gas. Otherwise, where no form stays the surface is taken to be clean, though a few molecules may still break there, and where only another form does, whose layer wasn't calculated, the precursor has no rate. A layer is full by our own cut-off on what a further molecule gains, and a missing molecule's site is as it was before the inhibitor came. Further bonds, cross-links and reactions of a molecule's leftover ligands are left out, and only a few sorts of loss were searched. A form that has given off a by-product is assumed not to return, though on a hydroxylated oxide it might, by taking a neighbouring OH's proton.", "the_inhibitor's_fate": {"W(110)": {"note": "These leave out its decomposition, which has no calculated rate.", "r²SCAN+rVV10": ["stays unless it decomposes", "stays unless it decomposes", "stays unless it decomposes"], "rev-vdW-DF2": ["stays unless it decomposes", "stays unless it decomposes", "stays unless it decomposes"], "optB88-vdW": ["stays unless it decomposes", "stays unless it decomposes", "stays unless it decomposes"]}, "SiO₂": {"r²SCAN+rVV10": ["stays", "is thinned by heat", "is thinned by heat"], "optB88-vdW": ["stays", "is thinned by heat", "is thinned by heat"], "HSE06-D3(BJ)": ["stays", "is thinned by heat", "is thinned by heat"], "ωB97M-V": ["stays", "is thinned by heat", "is thinned by heat"]}}, "log10_of_the_precursor's_uptake_on_W(110)_over_that_on_SiO₂": {"without the inhibitor": {"r²SCAN+rVV10": [0.0, 0.0, 0.0], "rev-vdW-DF2": [0.1, 0.4, 1.0], "optB88-vdW": [0.0, 0.0, 0.1], "spread": [0.1, 0.4, 1.0]}}, "at_250_C": {"without the inhibitor": "By r²SCAN+rVV10, on W(110) the precursor binds by 3.1 eV and stays, and is assumed to be taken up at every collision, which is an upper limit, as any barrier on its way in is left out. On SiO₂ the precursor is taken up by reacting (O–H* + HfCl₄ → O–HfCl₃* + HCl), at about 10^4 s⁻¹. Its calculated uptake is within tenfold on the two by all 3 methods. It's over 1 s⁻¹ on both by all 3 methods."}}}